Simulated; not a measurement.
{"formula": "Nb3Br8", "space_group": "R-3m", "property": "relaxed structure and ground state", "method": {"name": "PBE", "program": "dft", "in_general": "The crystal is relaxed with density functional theory in a plane-wave PAW code, using PBE, a GGA functional, with spin. DFT starts from a learned potential's guess (PET-MAD or PET-OMat) where that lies near the starting structure, and from the starting structure too where the guess goes far. A few collinear magnetic orders are tried wherever a moment survives, and the relaxation keeps the starting symmetry unless such an order lowers it. All this is at 0 K, for perfectly ordered crystals, without zero-point energy, spin–orbit coupling, a Hubbard U or long-range dispersion forces."}, "values": {"volume_Å3_per_atom": 29.36, "density_g_per_cm3": 4.72, "formation_energy_eV_per_atom": -0.949, "band_gap_eV": 0.3, "least_direct_gap_eV": 0.39, "magnetic_order": "antiferromagnetic", "net_spin_moment_μB_per_formula_unit": 0.0, "largest_atomic_spin_moment_μB": 0.17}, "structure": {"cell": {"a": 7.161, "c": 43.622}, "sites": [["Nb", "18h", 0.1347, 0.8653, 0.4159], ["Br", "6c", 0, 0, 0.2185], ["Br", "6c", 0, 0, 0.3706], ["Br", "18h", 0.1649, 0.8351, 0.9503], ["Br", "18h", 0.1645, 0.8355, 0.5437]], "relaxed_in": "PBE", "starting_structure": "a measured one from the Crystallography Open Database", "before_relaxation": {"space_group": "R-3m", "cell": {"a": 7.08, "c": 38.975}, "sites": [["Nb", "18h", 0.1357, 0.8643, 0.4159], ["Br", "6c", 0, 0, 0.2152], ["Br", "6c", 0, 0, 0.3648], ["Br", "18h", 0.163, 0.837, 0.9545], ["Br", "18h", 0.1663, 0.8337, 0.5398]]}}, "measured": ["Measured at an unlisted temperature: a = 7.080 Å and c = 38.975 Å (Journal of the Less-Common Metals 11, 31, 1966; COD 1539108). The relaxed volume is 14.5% larger. In the measured cell, the relaxed fractional coordinates put every atom within 0.23 Å of its measured place."], "notes_on_the_results": {"notes": ["Relaxed Nb₃Br₈: space group R-3m, 22 atoms in the primitive cell, 29.36 Å³ per atom, 4.72 g/cm³", "Neighbours: Nb has 6 Br at 2.58 to 2.84 Å and 2 Nb at 2.89 Å [NbBr₆ octahedron, angles 79 to 111°]. Br1 has 3 Nb at 2.84 Å. Br2 has 3 Nb at 2.59 Å. Br3 has 2 Nb at 2.71 Å (104° apart). Br4 has 2 Nb at 2.58 Å (68° apart).", "The strongest bonds, judged by their lengths, form layers, and the shortest contact between those is Br–Br at 4.32 Å.", "Formation energy: −0.949 eV per atom, from bcc Nb (space group Im-3m) and solid Br₂ (space group Cmce).", "Magnetism: antiferromagnetic, with no net moment. Spins are parallel out to 7.16 Å, and opposed in all of the Nb–Nb pairs at 7.25 Å and in all at 7.52 Å. The spins form alternating (001) layers, 7.3 Å apart. The moments within atomic spheres, whose radii are about 0.4 of each atom's shortest bond and so grow with it, are Nb ±0.17 μB.", "This is the lowest state found from 20 collinear starts. On the structure relaxed from parallel spins, rougher runs with fewer k-points give the states these energies in meV per Nb, by the share of Nb–Nb pairs that are opposed: this order (none at 4.27 Å, all at 7.21 Å and all at 7.24 Å), −7.0; none at 4.27 Å, all at 7.21 Å and none at 7.24 Å, −6.8; 2/3 at 4.27 Å, all at 7.21 Å and 1/3 at 7.24 Å (0.2 μB on only 1/3 of the Nb), −6.2; no moments, 0. With each relaxed and with the full k-points, this state lies 8.9 meV per Nb below the state without moments. The list leaves out further states, from +3.8 up. In the list, the state at 0 is a metal.", "Band gap (PBE): 0.30 eV, indirect, from the zone-boundary point k = (0, 0, 1.5) to the zone-boundary point k = (0, 0.5, 1). The least direct gap is 0.39 eV, at the zone-boundary point k = (0, 0, 1.5). Here k is in the reciprocal axes of the conventional cell."]}, "run_times": {"this_calculation": ["PBE single point, 8 runs (22 atoms): from 7 s (32 k-points, spin-polarised, light settings) to 17 s (128 k-points) on 4 vCPUs (AMD EPYC), summing to 99 s.", "PBE single point, 14 runs (spin-polarised, light settings): from 5 s (22 atoms, 32 k-points) to 23 s (44 atoms, 16 k-points) on 16 vCPUs, summing to 3.1 min.", "PBE relaxation (22 atoms, 32 k-points, 8 steps): 21 s on 4 vCPUs (AMD EPYC).", "PBE relaxation, 3 runs (22 atoms): from 11 s (81 k-points, 4 steps) to 23 s (81 k-points, spin-polarised, 6 steps) on 16 vCPUs (AMD EPYC), summing to 52 s.", "PBE single point with band energies, 2 runs (22 atoms, 81 k-points, spin-polarised): 19 s (bands at 27 k-points) and 78 s (bands at 48 k-points) on 16 vCPUs.", "Together these used 98 vCPU-minutes."]}}